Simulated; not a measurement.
{"series": "Responses to fields and strains: Fluorite oxides with 4 Nb on cation sites and 4 N on anion sites, in a cell of 32 formula units, stress-free", "what_changes": "the host", "about": "These values are gathered from the members' own records, and the series may have further members that aren't given here. A pair of members is compared in the methods that have both. The methods disagree on it if two put it in opposite orders, each by more than any stated margin, and it's otherwise too close to tell if one is within that margin. Signs are counted likewise. A percentage is null where the mean size is within the margin. Agreement between methods doesn't show that they're right.", "quantities": [{"quantity": "the polar phase's mean static permittivity", "methods_and_checks": ["DFT, for one domain at 0 K, from structures that the learned potential PET-MAD proposed. Each functional has its own relaxations. Against measurements, the static permittivity of stress-free cells in r²SCAN+rVV10 had errors of −31 to +145% (8 values) in HfO2 and its alloys and −11 to +27% (6 values) in ZrO2 and its alloys."], "members": [{"member": "Hf0.5Zr0.5O2", "r²SCAN+rVV10": 25.5, "r²SCAN": 26.4, "PBEsol": 26.9, "LDA": 25.1, "HSE06": 25.5}, {"member": "HfO2", "r²SCAN+rVV10": 23.4, "r²SCAN": 24.3, "PBEsol": 24.8, "LDA": 23.3, "HSE06": 23.4}, {"member": "ZrO2", "r²SCAN+rVV10": 27.6, "r²SCAN": 28.6, "PBEsol": 28.8, "LDA": 26.7, "HSE06": 27.5}], "agreement": {"margin": 0.3, "all methods": {"on_each_member's_sign": {"agree": 3, "disagree": 0}, "on_each_pair's_order": {"agree": 3, "disagree": 0}}, "r²SCAN against r²SCAN+rVV10": {"on_each_member's_sign": {"agree": 3, "disagree": 0}, "on_each_pair's_order": {"agree": 3, "disagree": 0}, "mean_difference": 0.933, "mean_absolute_difference_as_percent_of_the_mean_size": 3.7, "mean_absolute_difference_in_changes_between_members_as_percent_of_their_mean_size": 2.4}, "PBEsol against r²SCAN+rVV10": {"on_each_member's_sign": {"agree": 3, "disagree": 0}, "on_each_pair's_order": {"agree": 3, "disagree": 0}, "mean_difference": 1.33, "mean_absolute_difference_as_percent_of_the_mean_size": 5.2, "mean_absolute_difference_in_changes_between_members_as_percent_of_their_mean_size": 4.8}, "LDA against r²SCAN+rVV10": {"on_each_member's_sign": {"agree": 3, "disagree": 0}, "on_each_pair's_order": {"agree": 3, "disagree": 0}, "mean_difference": -0.467, "mean_absolute_difference_as_percent_of_the_mean_size": 1.8, "mean_absolute_difference_in_changes_between_members_as_percent_of_their_mean_size": 19.0}, "HSE06 against r²SCAN+rVV10": {"on_each_member's_sign": {"agree": 3, "disagree": 0}, "on_each_pair's_order": {"agree": 3, "disagree": 0}, "mean_difference": -0.0333, "mean_absolute_difference_as_percent_of_the_mean_size": 0.1, "mean_absolute_difference_in_changes_between_members_as_percent_of_their_mean_size": 2.4}}}, {"quantity": "the polar phase's e33, in C/m²", "methods_and_checks": ["DFT, for one domain at 0 K, from structures that the learned potential PET-MAD proposed. Each functional has its own relaxations. Signs are for an axis along the polarisation, as counted from the fluorite structure. This quantity wasn't checked against measurements in HfO2 or ZrO2."], "members": [{"member": "Hf0.5Zr0.5O2", "r²SCAN+rVV10": -1.39, "r²SCAN": -1.29, "PBEsol": -1.29, "LDA": -1.43, "HSE06": -1.31}, {"member": "HfO2", "r²SCAN+rVV10": -1.21, "r²SCAN": -1.12, "PBEsol": -1.14, "LDA": -1.26, "HSE06": -1.17}, {"member": "ZrO2", "r²SCAN+rVV10": -1.54, "r²SCAN": -1.42, "PBEsol": -1.4, "LDA": -1.58, "HSE06": -1.39}], "agreement": {"margin": 0.015, "all methods": {"on_each_member's_sign": {"agree": 3, "disagree": 0}, "on_each_pair's_order": {"agree": 3, "disagree": 0}}, "r²SCAN against r²SCAN+rVV10": {"on_each_member's_sign": {"agree": 3, "disagree": 0}, "on_each_pair's_order": {"agree": 3, "disagree": 0}, "mean_difference": 0.103, "mean_absolute_difference_as_percent_of_the_mean_size": 7.5, "mean_absolute_difference_in_changes_between_members_as_percent_of_their_mean_size": 9.1}, "PBEsol against r²SCAN+rVV10": {"on_each_member's_sign": {"agree": 3, "disagree": 0}, "on_each_pair's_order": {"agree": 3, "disagree": 0}, "mean_difference": 0.103, "mean_absolute_difference_as_percent_of_the_mean_size": 7.5, "mean_absolute_difference_in_changes_between_members_as_percent_of_their_mean_size": 21.2}, "LDA against r²SCAN+rVV10": {"on_each_member's_sign": {"agree": 3, "disagree": 0}, "on_each_pair's_order": {"agree": 3, "disagree": 0}, "mean_difference": -0.0433, "mean_absolute_difference_as_percent_of_the_mean_size": 3.1, "mean_absolute_difference_in_changes_between_members_as_percent_of_their_mean_size": 3.0}, "HSE06 against r²SCAN+rVV10": {"on_each_member's_sign": {"agree": 3, "disagree": 0}, "on_each_pair's_order": {"agree": 3, "disagree": 0}, "mean_difference": 0.09, "mean_absolute_difference_as_percent_of_the_mean_size": 6.5, "mean_absolute_difference_in_changes_between_members_as_percent_of_their_mean_size": 33.3}}}, {"quantity": "the polar phase's d33 with its plane clamped, in pm/V", "methods_and_checks": ["DFT, for one domain at 0 K, from structures that the learned potential PET-MAD proposed. Each functional has its own relaxations. Signs are for an axis along the polarisation, as counted from the fluorite structure. This quantity wasn't checked against measurements in HfO2 or ZrO2."], "members": [{"member": "Hf0.5Zr0.5O2", "r²SCAN+rVV10": -3.46, "r²SCAN": -3.2, "PBEsol": -3.34, "LDA": -3.57, "HSE06": -3.18}, {"member": "HfO2", "r²SCAN+rVV10": -2.91, "r²SCAN": -2.68, "PBEsol": -2.86, "LDA": -3.03, "HSE06": -2.78}, {"member": "ZrO2", "r²SCAN+rVV10": -3.99, "r²SCAN": -3.65, "PBEsol": -3.75, "LDA": -4.08, "HSE06": -3.45}], "agreement": {"margin": 0.05, "all methods": {"on_each_member's_sign": {"agree": 3, "disagree": 0}, "on_each_pair's_order": {"agree": 3, "disagree": 0}}, "r²SCAN against r²SCAN+rVV10": {"on_each_member's_sign": {"agree": 3, "disagree": 0}, "on_each_pair's_order": {"agree": 3, "disagree": 0}, "mean_difference": 0.277, "mean_absolute_difference_as_percent_of_the_mean_size": 8.0, "mean_absolute_difference_in_changes_between_members_as_percent_of_their_mean_size": 10.2}, "PBEsol against r²SCAN+rVV10": {"on_each_member's_sign": {"agree": 3, "disagree": 0}, "on_each_pair's_order": {"agree": 3, "disagree": 0}, "mean_difference": 0.137, "mean_absolute_difference_as_percent_of_the_mean_size": 4.0, "mean_absolute_difference_in_changes_between_members_as_percent_of_their_mean_size": 17.6}, "LDA against r²SCAN+rVV10": {"on_each_member's_sign": {"agree": 3, "disagree": 0}, "on_each_pair's_order": {"agree": 3, "disagree": 0}, "mean_difference": -0.107, "mean_absolute_difference_as_percent_of_the_mean_size": 3.1, "mean_absolute_difference_in_changes_between_members_as_percent_of_their_mean_size": 2.8}, "HSE06 against r²SCAN+rVV10": {"on_each_member's_sign": {"agree": 3, "disagree": 0}, "on_each_pair's_order": {"agree": 3, "disagree": 0}, "mean_difference": 0.317, "mean_absolute_difference_as_percent_of_the_mean_size": 9.2, "mean_absolute_difference_in_changes_between_members_as_percent_of_their_mean_size": 38.0}}}, {"quantity": "the tetragonal phase's mean static permittivity", "methods_and_checks": ["DFT, for one domain at 0 K, from structures that the learned potential PET-MAD proposed. Each functional has its own relaxations. Against measurements, the static permittivity of stress-free cells in r²SCAN+rVV10 had errors of −31 to +145% (8 values) in HfO2 and its alloys and −11 to +27% (6 values) in ZrO2 and its alloys."], "members": [{"member": "Hf0.5Zr0.5O2", "note": "In r²SCAN, PBEsol and HSE06 the tetragonal cell has distorted with the cell's own period, and only 61 to 79% of the Hf and Zr that could have eight bonds keep them. That can halve its permittivity. The other methods are in a less distorted form.", "r²SCAN+rVV10": 59.0, "r²SCAN": 56.7, "PBEsol": 37.1, "LDA": 58.7, "HSE06": 46.6}, {"member": "HfO2", "note": "In every method the tetragonal cell has distorted with the cell's own period, and only 61 to 79% of the Hf and Zr that could have eight bonds keep them. That can halve its permittivity.", "r²SCAN+rVV10": 48.5, "r²SCAN": 44.2, "PBEsol": 45.3, "LDA": 54.6, "HSE06": 40.1}, {"member": "ZrO2", "note": "In r²SCAN, PBEsol and HSE06 the tetragonal cell has distorted with the cell's own period, and only 68 to 75% of the Hf and Zr that could have eight bonds keep them. That can halve its permittivity. The other methods are in a less distorted form.", "r²SCAN+rVV10": 45.5, "r²SCAN": 44.4, "PBEsol": 42.9, "LDA": 45.8, "HSE06": 38.4}], "agreement": {"margin": 0.4, "all methods": {"on_each_member's_sign": {"agree": 3, "disagree": 0}, "on_each_pair's_order": {"agree": 0, "disagree": 2, "too_close_to_tell": 1}}, "r²SCAN against r²SCAN+rVV10": {"on_each_member's_sign": {"agree": 3, "disagree": 0}, "on_each_pair's_order": {"agree": 2, "disagree": 0, "too_close_to_tell": 1}, "mean_difference": -2.57, "mean_absolute_difference_as_percent_of_the_mean_size": 5.0, "mean_absolute_difference_in_changes_between_members_as_percent_of_their_mean_size": 23.7}, "PBEsol against r²SCAN+rVV10": {"on_each_member's_sign": {"agree": 3, "disagree": 0}, "on_each_pair's_order": {"agree": 1, "disagree": 2}, "mean_difference": -9.23, "mean_absolute_difference_as_percent_of_the_mean_size": 18.1, "mean_absolute_difference_in_changes_between_members_as_percent_of_their_mean_size": 143.0}, "LDA against r²SCAN+rVV10": {"on_each_member's_sign": {"agree": 3, "disagree": 0}, "on_each_pair's_order": {"agree": 3, "disagree": 0}, "mean_difference": 2.03, "mean_absolute_difference_as_percent_of_the_mean_size": 4.4, "mean_absolute_difference_in_changes_between_members_as_percent_of_their_mean_size": 47.4}, "HSE06 against r²SCAN+rVV10": {"on_each_member's_sign": {"agree": 3, "disagree": 0}, "on_each_pair's_order": {"agree": 3, "disagree": 0}, "mean_difference": -9.3, "mean_absolute_difference_as_percent_of_the_mean_size": 18.2, "mean_absolute_difference_in_changes_between_members_as_percent_of_their_mean_size": 39.3}}}, {"quantity": "the monoclinic phase's mean static permittivity", "methods_and_checks": ["DFT, for one domain at 0 K, from structures that the learned potential PET-MAD proposed. Each functional has its own relaxations. Against measurements, the static permittivity of stress-free cells in r²SCAN+rVV10 had errors of −31 to +145% (8 values) in HfO2 and its alloys and −11 to +27% (6 values) in ZrO2 and its alloys."], "members": [{"member": "Hf0.5Zr0.5O2", "r²SCAN+rVV10": 20.7, "r²SCAN": 21.2, "PBEsol": 21.7, "LDA": 20.5, "HSE06": 20.4}, {"member": "HfO2", "r²SCAN+rVV10": 19.6, "r²SCAN": 20.0, "PBEsol": 20.6, "LDA": 19.5, "HSE06": 19.3}, {"member": "ZrO2", "r²SCAN+rVV10": 22.0, "r²SCAN": 22.4, "PBEsol": 22.8, "LDA": 21.5, "HSE06": 21.5}], "agreement": {"margin": 0.2, "all methods": {"on_each_member's_sign": {"agree": 3, "disagree": 0}, "on_each_pair's_order": {"agree": 3, "disagree": 0}}, "r²SCAN against r²SCAN+rVV10": {"on_each_member's_sign": {"agree": 3, "disagree": 0}, "on_each_pair's_order": {"agree": 3, "disagree": 0}, "mean_difference": 0.433, "mean_absolute_difference_as_percent_of_the_mean_size": 2.1, "mean_absolute_difference_in_changes_between_members_as_percent_of_their_mean_size": 4.2}, "PBEsol against r²SCAN+rVV10": {"on_each_member's_sign": {"agree": 3, "disagree": 0}, "on_each_pair's_order": {"agree": 3, "disagree": 0}, "mean_difference": 0.933, "mean_absolute_difference_as_percent_of_the_mean_size": 4.5, "mean_absolute_difference_in_changes_between_members_as_percent_of_their_mean_size": 8.3}, "LDA against r²SCAN+rVV10": {"on_each_member's_sign": {"agree": 3, "disagree": 0}, "on_each_pair's_order": {"agree": 3, "disagree": 0}, "mean_difference": -0.267, "mean_absolute_difference_as_percent_of_the_mean_size": 1.3, "mean_absolute_difference_in_changes_between_members_as_percent_of_their_mean_size": 16.7}, "HSE06 against r²SCAN+rVV10": {"on_each_member's_sign": {"agree": 3, "disagree": 0}, "on_each_pair's_order": {"agree": 3, "disagree": 0}, "mean_difference": -0.367, "mean_absolute_difference_as_percent_of_the_mean_size": 1.8, "mean_absolute_difference_in_changes_between_members_as_percent_of_their_mean_size": 8.3}}}]}